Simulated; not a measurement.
{"formula": "C11H12Cl2N2OS2", "space_group": "P-1", "property": "band gap", "method": {"name": "HSE06, without phonons or spin–orbit coupling, but for the values that name the coupling", "program": "dft", "known_error": ""}, "notes": ["Coordinates of k are in the reciprocal axes of the conventional cell."], "structure": {"cell": {"a": 8.769, "b": 8.965, "c": 10.069, "alpha": 66.56, "beta": 68.85, "gamma": 74.16}, "sites": [["C", "2i", 0.1079, 0.4683, 0.2339], ["C", "2i", 0.1245, 0.4003, 0.3789], ["C", "2i", 0.1305, 0.0236, 0.6521], ["C", "2i", 0.1842, 0.0676, 0.2], ["C", "2i", 0.2198, 0.5674, 0.1189], ["C", "2i", 0.2446, 0.1767, 0.815], ["C", "2i", 0.2521, 0.4324, 0.4106], ["C", "2i", 0.263, 0.3804, 0.5674], ["C", "2i", 0.3479, 0.5992, 0.1505], ["C", "2i", 0.3643, 0.5324, 0.2955], ["C", "2i", 0.3756, 0.8313, 0.5096], ["H", "2i", 0.006, 0.4473, 0.2101], ["H", "2i", 0.0335, 0.3271, 0.4681], ["H", "2i", 0.1366, 0.1869, 0.1298], ["H", "2i", 0.1887, 0.0753, 0.3037], ["H", "2i", 0.1792, 0.0724, 0.8882], ["H", "2i", 0.1943, 0.2783, 0.8591], ["H", "2i", 0.308, 0.0254, 0.1374], ["H", "2i", 0.376, 0.1412, 0.8094], ["H", "2i", 0.4075, 0.9406, 0.4125], ["H", "2i", 0.4017, 0.7224, 0.4776], ["H", "2i", 0.4426, 0.8134, 0.5885], ["H", "2i", 0.4643, 0.5574, 0.3192], ["O", "2i", 0.2995, 0.4744, 0.6095], ["N", "2i", 0.2228, 0.2301, 0.6651], ["N", "2i", 0.2542, 0.1013, 0.6056], ["S", "2i", 0.0646, 0.9125, 0.2391], ["S", "2i", 0.1569, 0.852, 0.6013], ["Cl", "2i", 0.1958, 0.6513, 0.9398], ["Cl", "2i", 0.4835, 0.7293, 0.0106]], "relaxed_in": "r²SCAN+rVV10", "starting_structure": "a measured one from the Crystallography Open Database"}, "values": {"band_gap_eV": 3.96, "gap_type": "direct", "valence_top_at": "zone-boundary point k = (0.5, 0.5, 0)", "conduction_bottom_at": "zone-boundary point k = (0.5, 0.5, 0)", "least_direct_gap_eV": 3.96, "band_gap_with_spin_orbit_eV": 3.96}, "ground_state": {"method": "r²SCAN+rVV10", "program": "dft", "energy_above_hull_meV_per_atom": 317, "band_gap_eV": 3.1, "magnetic_order": "none"}, "notes_on_the_results": {"notes": ["Spin–orbit coupling doesn't change the gap in r²SCAN on this structure, and so is taken not to change HSE06's.", "The remaining notes are on the crystal's structure and ground state.", "Its volume ends 5% smaller than in the measured structure from which it began. The calculation leaves out thermal and zero-point expansion."]}, "run_times": {"this_property": ["HSE06 single point with band energies (60 atoms, 12 k-points, bands at 6 k-points): 43 s on 32 vCPUs (Intel Xeon).", "r²SCAN single point, 2 runs (60 atoms): 19 s (3×3×3 k-mesh) and 66 s (72 k-points) on 16 vCPUs (Intel Xeon).", "r²SCAN single point with band energies, 3 runs (60 atoms, 3×3×3 k-mesh): from 12 s (bands at 30 k-points) to 18 s (bands at 76 k-points) on 16 vCPUs (AMD EPYC), summing to 47 s.", "r²SCAN+SOC single point with band energies (60 atoms, 3×3×3 k-mesh, with a search for the band edges over many further k-points): 35 s on 16 vCPUs (AMD EPYC).", "Together these used 67 vCPU-minutes.", "Of these, the runs added for a study of the band edges with spin–orbit coupling (methods run: r²SCAN, r²SCAN+SOC) used 45 vCPU-minutes.", "A calculation may also rest on runs that weren't added for it."]}}